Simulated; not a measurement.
{"formula": "TiRhAu", "space_group": "Imm2", "property": "orbital make-up of the electronic states", "method": {"name": "r²SCAN, with Löwdin's projections of the states", "program": "our DFT code", "known_error": "In our tests on 61 crystals, our DFT code and VASP agreed within 0.05 eV on a centre and 1 point on a share nine times in ten, but another choice of orbitals often changes a share by 10 to 60% of itself, and typically moves a centre by 0.1 eV, or by 0.3 for an early metal's d and 0.7 for a metal's p."}, "notes": ["Our DFT code projects the states on free atoms' orbitals, made orthogonal by Löwdin's method, and our own script averages over energy, so counts and shares are approximate.", "A shell's centre is the mean energy of the middle 80% of its filled states, over all its element's atoms, and its marks are the means around their 10% and 90% points. Its count includes its share of the bonds, so a formally empty shell has one too.", "Energies are from the Fermi level, and states are counted down to −12 eV, or −17 for Ti 3d. A shell may have gaps between its marks, so its centre is a mean and needn't be a level. Weight in a distant band can pull a mark far out, and the centre too.", "Densities of states are of both spins, and are converged to about 5%, except beside narrow peaks and in dips. Those at the Fermi level are averaged over about 0.1 eV, so beside a steep edge they take in its tail.", "The rest of the states lies in shells that aren't named, such as most elements' outer s, or in no orbital, as between the atoms. Most metals' empty p shells aren't projected on, so their neighbours' counts and shares take in part of that weight.", "These states are calculated without spin–orbit coupling, which would split Au 5d."], "values": {"filled_shells": {"Ti 3d": {"electrons_per_atom": 2.8, "centre_eV": -2.33, "lower_mark_eV": -5.5, "upper_mark_eV": -0.4}, "Rh 4d": {"electrons_per_atom": 8.4, "centre_eV": -2.55, "lower_mark_eV": -5.0, "upper_mark_eV": -1.0}, "Au 5d": {"electrons_per_atom": 9.6, "centre_eV": -4.9, "lower_mark_eV": -5.9, "upper_mark_eV": -2.4}}, "states_at_the_fermi_level_per_eV_per_atom": 0.45, "mean_states_per_eV_per_atom_in_ranges_from_the_fermi_level": {"−1.5 to 0 eV": 0.81, "−0.3 to 0 eV": 0.47, "0 to 0.3 eV": 0.45, "0 to 1.5 eV": 0.67}, "shares_at_the_fermi_level_percent": {"Ti 3d": 43, "Rh 4d": 29, "Au 5d": 3, "the rest": 25}, "states_at_the_fermi_level_per_eV_per_atom_of_its_element": {"Ti 3d": 0.59, "Rh 4d": 0.39, "Au 5d": 0.045}}, "structure": {"cell": {"a": 3.093, "b": 3.399, "c": 8.94}, "sites": [["Ti", "2a", 0, 0, 0], ["Rh", "2a", 0, 0, 0.3677], ["Au", "2a", 0, 0, 0.6781]], "relaxed_in": "r²SCAN", "starting_structure": "a calculated one from the Alexandria database"}, "ground_state": {"method": "r²SCAN", "program": "our DFT code", "energy_above_hull_meV_per_atom": 26, "magnetic_order": "none"}, "notes_on_the_results": {"notes": ["Within 1.5 eV of the Fermi level the density of states, per eV and atom and averaged over about 0.1 eV, is highest (1.40) at the upper end of that range. Within 1.5 eV of the Fermi level it is lowest (0.40) at +0.30 eV."]}, "run_times": {"this_property": ["Our DFT code, r²SCAN single point with density of states (3 atoms, 12×12×12 k-mesh, 22×22×22 k-mesh for the density of states): 19 s on 16 vCPUs (AMD EPYC)."]}}